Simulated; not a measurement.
{"formula": "Sc5Rh4Si10", "space_group": "P4/mbm", "property": "relaxed structure and formation energy", "method": {"name": "r²SCAN", "program": "dft", "known_error": "On alloys and other crystals with few anions or none in our tests, it missed measured formation enthalpies by 0.05 eV per atom and volumes by 1.5% on average. Its competing phases and elements may have used one too. Put on one zero, their energies agreed within 0.13 meV per atom in nine of ten, but about one magnetic run in fifty ended in another state."}, "notes": ["A learned potential took the relaxation's first steps, and DFT finished it. No distortion of lower symmetry was looked for, except any that an order of spins or orbitals brings, so the crystal may be unstable against one.", "The hull is built from a list of measured and predicted phases of these elements, in the same method. Most of those were relaxed by a learned potential and then loosely by DFT, which in a few left the potential's cell as it was.", "In our tests the cohesive energies of 22 transition metals missed by 0.4 eV per atom on average, and a compound carries its elements' errors in proportion.", "The states at the Fermi level are averaged over about 0.1 eV.", "A label such as Sc1 counts that element's sites, in the structure's order.", "The formation energy is relative to hcp Sc (ferromagnetic in r²SCAN, unlike the real metal; the moments lower it by about 40 meV per atom), fcc Rh and diamond Si.", "Our list of phases has no other structure of this formula, so none was compared."], "structure": {"cell": {"a": 12.341, "c": 4.044}, "sites": [["Sc", "2a", 0, 0, 0], ["Sc", "4h", 0.1137, 0.6137, 0.5], ["Sc", "4h", 0.3256, 0.8256, 0.5], ["Rh", "8i", 0.0205, 0.2458, 0], ["Si", "4g", 0.4341, 0.9341, 0], ["Si", "8i", 0.1637, 0.7992, 0], ["Si", "8j", 0.0039, 0.1537, 0.5]], "relaxed_in": "r²SCAN", "before_relaxation": {"source": "a calculated one from the Materials Project", "space_group": "P4/mbm", "cell": {"a": 12.418, "c": 4.064}, "sites": [["Sc", "2a", 0, 0, 0], ["Sc", "4h", 0.1134, 0.6134, 0.5], ["Sc", "4h", 0.3248, 0.8248, 0.5], ["Rh", "8i", 0.0208, 0.246, 0], ["Si", "4g", 0.4341, 0.9341, 0], ["Si", "8i", 0.1636, 0.7989, 0], ["Si", "8j", 0.0028, 0.1529, 0.5]]}}, "values": {"formation_energy_eV_per_atom": -0.86, "energy_above_hull_meV_per_atom": 32, "cohesive_energy_eV_per_atom": 5.52, "band_gap_eV": 0.0, "states_at_fermi_level_per_eV_per_atom": 0.39, "unenhanced_sommerfeld_coefficient_mJ_per_K2_per_mol_of_atoms": 0.92, "density_g_per_cm3": 4.95, "volume_Å3_per_atom": 16.21, "magnetic_order": "none", "dimensions_of_bonding": 3, "is_polar": false, "nearest_neighbours_Å": {"Si–Si": 2.3, "Rh–Si": 2.33, "Sc–Si": 2.77}, "neighbours": {"Sc1": "12 Si (8 at 2.77 and 4 at 3.20 Å) and 4 Rh at 3.04 Å", "Sc2": "10 Si (4 at 3.06, 4 at 3.12 and 2 at 3.22 Å), 4 Rh at 3.14 Å and 3 Sc (2 at 3.63 and 1 at 3.70 Å)", "Sc3": "8 Si (2 at 2.77, 4 at 2.86 and 2 at 2.99 Å), 4 Rh at 2.94 Å and 3 Sc (2 at 3.63 and 1 at 3.70 Å)", "Rh": "5 Si at 2.33 to 2.45 Å and 5 Sc (2 at 2.94, 1 at 3.04 and 2 at 3.14 Å)", "Si1": "1 Si at 2.30 Å, 2 Rh at 2.39 Å and 6 Sc (2 at 2.77 and 4 at 3.06 Å)", "Si2": "2 Rh at 2.34 and 2.45 Å, 1 Si at 2.36 Å and 5 Sc (2 at 2.86, 2 at 3.12 and 1 at 3.20 Å) [4 more Si at 2.95 to 3.16 Å]", "Si3": "2 Rh at 2.33 Å (121° apart), 6 Si (2 at 2.68, 2 at 2.95 and 2 at 3.16 Å) and 4 Sc (2 at 2.77, 1 at 2.99 and 1 at 3.22 Å)"}, "lowest_mixture_of_other_formulas": [{"formula": "ScRhSi2", "space_group": "Pnma", "share_of_atoms": 0.842, "formation_energy_eV_per_atom": -0.95, "structure_is_from": "the Materials Project"}, {"formula": "ScSi", "space_group": "Cmcm", "share_of_atoms": 0.105, "formation_energy_eV_per_atom": -0.87, "structure_is_from": "the Materials Project"}, {"formula": "Si", "share_of_atoms": 0.053}], "energy_above_that_mixture_meV_per_atom": 32}, "measured": ["Measured: band gap 0 eV (a metal, no gap)."], "notes_on_the_results": {"notes": ["The relaxed crystal is itself among the listed phases, one from the Materials Project, and the Materials Project or the COD lists a sample in its space group.", "No lower state came from starting with parallel or opposed spins."]}, "run_times": {"relaxation_and_ground_state": ["The learned potential PET-MAD, first guess at the structure, which DFT may not use (38 atoms): 27 s on 4 vCPUs (AMD EPYC).", "r²SCAN single point, 2 runs (38 atoms): 33 s (48 k-points, light settings) and 53 s (16 k-points, spin-polarised) on 4 vCPUs (AMD EPYC).", "r²SCAN single point, 11 runs: from 13 s (38 atoms, 81 k-points, light settings) to 54 s (38 atoms, 81 k-points, spin-polarised, light settings) on 16 vCPUs (AMD EPYC), summing to 5.3 min.", "r²SCAN relaxation (38 atoms, 81 k-points, 5 steps): 25 s on 16 vCPUs (AMD EPYC).", "r²SCAN single point with band energies (38 atoms, 80 k-points, bands at 65 k-points): 40 s on 16 vCPUs (AMD EPYC).", "Together these used 1.8 vCPU-hours."]}}